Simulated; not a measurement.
{"formula": "YbNiH3", "space_group": "Pm-3m", "property": "plasma frequency and Fermi velocity", "method": {"name": "r²SCAN", "program": "The DFT code and BoltzTraP2 26.3.1", "known_error": "In our tests on 28 metals, its plasma frequencies missed the measured ones by 13% in the median and were mostly too high, most of all in the magnets Fe and FeSn, at 1.7 and 2.6 times the measured."}, "notes": ["BoltzTraP2 interpolated the bands from 168 irreducible k-points. The sums over the Fermi surface are at 300 K, without spin–orbit coupling. The plasma frequency is Drude's, unscreened. All electrons are taken to have one mean free path λ, which isn't calculated. Correlations that make electrons heavier are left out.", "The remaining notes are on the crystal's structure and ground state.", "r²SCAN binds trivalent Yb too weakly, by about 0.6 eV for each Yb atom beyond its usual error, and divalent YbCl₂ by 0.4, in our tests against measurement. It also puts Yb's filled 4f levels too high, which narrows the gap of a compound of divalent Yb or closes it."], "caution": "The crystal's structure or ground state is in some doubt; see the notes after the results.", "structure": {"cell": {"a": 3.487}, "sites": [["Yb", "1a", 0, 0, 0], ["Ni", "1b", 0.5, 0.5, 0.5], ["H", "3c", 0, 0.5, 0.5]], "relaxed_in": "r²SCAN", "starting_structure": "a calculated one from the Materials Project"}, "values": {"plasma_frequency_eV": 3.74, "rms_fermi_velocity_1e5_m_per_s": 3.52, "resistivity_times_mean_free_path_1e-16_ohm_m2": 13.2}, "ground_state": {"method": "r²SCAN", "program": "dft", "energy_above_hull_meV_per_atom": 13, "magnetic_order": "none"}, "notes_on_the_results": {"notes": ["On their own k-mesh, these sums have 0.36 states per eV and atom at the Fermi level.", "The remaining notes are on the crystal's structure and ground state.", "Spin–orbit coupling takes the ground state's density of states at the Fermi level from 0.43 to 1.88 per eV per atom. So large a change may come from a sharp peak, and is then unreliable."]}, "run_times": {"this_property": ["r²SCAN single point with band energies, 3 runs (5 atoms, 11×11×11 k-mesh): from 5 s (bands at 84 k-points) to 8 s (bands at 320 k-points) on 4 vCPUs (AMD EPYC), summing to 20 s.", "BoltzTraP2, band interpolation and Boltzmann transport, 2 runs (5 atoms, 9 bands): 21 s (84 irreducible k-points) and 24 s (168 irreducible k-points) on 4 vCPUs (AMD EPYC).", "Together these used 4.3 vCPU-minutes."]}}